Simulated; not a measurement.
{"formula": "La2NiPt", "space_group": "Amm2", "property": "plasma frequency and Fermi velocity", "method": {"name": "r²SCAN", "program": "The DFT code and BoltzTraP2 26.3.1", "known_error": "In our tests on 28 metals, its plasma frequencies missed the measured ones by 13% in the median and were mostly too high, most of all in the magnets Fe and FeSn, at 1.7 and 2.6 times the measured."}, "notes": ["BoltzTraP2 interpolated the bands from 910 irreducible k-points. The sums over the Fermi surface are at 300 K, without spin–orbit coupling. The plasma frequency is Drude's, unscreened. All electrons are taken to have one mean free path λ, which isn't calculated. Correlations that make electrons heavier are left out."], "structure": {"cell": {"a": 4.456, "b": 3.962, "c": 10.948}, "sites": [["La", "2a", 0, 0, 0], ["La", "2b", 0.5, 0, 0.2716], ["Ni", "2a", 0, 0, 0.7201], ["Pt", "2b", 0.5, 0, 0.5555]], "relaxed_in": "r²SCAN", "starting_structure": "a calculated one from the Materials Project"}, "values": {"plasma_frequency_eV": 4.92, "rms_fermi_velocity_1e5_m_per_s": 5.45, "resistivity_times_mean_free_path_1e-16_ohm_m2": 11.5, "lowest_plasma_frequency_eV": 3.99, "highest_plasma_frequency_eV": 5.66, "resistivity_times_mean_free_path_along_best_axis_1e-16_ohm_m2": 8.77, "resistivity_times_mean_free_path_along_worst_axis_1e-16_ohm_m2": 16.9}, "ground_state": {"method": "r²SCAN", "program": "dft", "energy_above_hull_meV_per_atom": 8, "magnetic_order": "none"}, "notes_on_the_results": {"notes": ["The plasma frequency is 5.66 eV along a, 4.96 along b and 3.99 along c, with a root mean square of 4.92. On their own k-mesh, these sums have 0.75 states per eV and atom at the Fermi level.", "The resistivity times λ is 8.77 × 10⁻¹⁶ Ω m² along a, 11.4 along b and 16.9 along c, with a harmonic mean of 11.5."]}, "run_times": {"this_property": ["r²SCAN single point with band energies, 4 runs (4 atoms, 480 k-points): from 20 s (bands at 136 k-points) to 33 s (bands at 320 k-points) on 4 vCPUs (AMD EPYC), summing to 1.7 min.", "r²SCAN single point with band energies (4 atoms, 480 k-points, bands at 910 k-points): 16 s on 16 vCPUs (AMD EPYC).", "BoltzTraP2, band interpolation and Boltzmann transport, 3 runs (4 atoms, 4 bands): from 6 s (136 irreducible k-points) to 10 s (910 irreducible k-points) on 4 vCPUs (AMD EPYC), summing to 23 s.", "Together these used 13 vCPU-minutes."]}}